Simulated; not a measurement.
{"series": "XPS lines: the O vacancy in a stack of Al₂O₃ on Al₀.₂₅Ga₀.₇₅N(0001), by its depth at interface 1, the Ga face, (0001), of Al₀.₂₅Ga₀.₇₅N under Al₂O₃", "what_changes": "its depth. The atom with the hole differs too, as each member says", "about": "These values are gathered from the members' own records, and the series may have further members that aren't given here. A pair of members is compared in the methods that have both. The methods disagree on it if two put it in opposite orders, each by more than any stated margin, and it's otherwise too close to tell if one is within that margin. Signs are counted likewise. A percentage is null where the mean size is within the margin. Agreement between methods doesn't show that they're right.", "quantities": [{"quantity": "the change that the defect makes in an atom's Al 2p binding energy, in eV, with the defect in charge +2", "methods_and_checks": ["XPS binding energies by ΔSCF in VASP 6.6.1, with plane waves to 420 eV and PAW potentials, in the screened hybrid HSE06, the meta-GGA r²SCAN and the GGA PBEsol, each self-consistent. A binding energy is the total energy with one core electron taken from one atom, less the ground state's, with the atoms held. The valence electrons relax about the hole. The hole is spherical and has no spin, and the other core electrons are frozen, so there are no multiplets, spin–orbit splittings, satellites or widths. The structures were relaxed beforehand in our DFT code's HSE06. The runs have the one k-point (¼, ¼, ¼). The electron leaves the cell, and the hole's periodic images are removed by this study's own solution of Komsa and Pasquarello's model, with the layers' calculated optical permittivities. That leaves a lone hole at its nearest interface, with the thick layer on each side going on for ever, and with any layer of under 8.5 Å between them as it is. No layer has free carriers. The defect has the lowest form that a search found near its site, from starts that were built by rule or proposed by learned potentials. It's named as it was built, and its bonds show what it became. Only a few of the added and near atoms have a hole. Most near ones were picked for a bond to an added atom or for the largest change of their potential in our DFT code, so they aren't typical. Each charge has the spin that a search for lower electronic states found in our DFT code, and keeps it with the hole. Of the charges that stayed at the defect, those given are up to three that HSE06 has lowest as the Fermi level crosses the gap of Al₀.₂₅Ga₀.₇₅N, with the one at its top, and the neutral one of a bare O vacancy. None under −4 was tried, and those over +4 only for some impurities and added protons. The defect's own images are removed by that model too, with static permittivities, and its cell is lined up with the clean stack at the far atoms. Each binding energy is calculated as a difference from the same line in a gas, and put on an absolute scale by the measured Al 2p at 79.33 eV in Al(C₅H₇O₂)₃ (as given in Schaaf, Lawrence Berkeley Laboratory preprint LBL-4176, 1975, on an old scale that is probably about 0.2 eV low). A shift uses no measured value. The valence edge of Al₀.₂₅Ga₀.₇₅N is its bulk's, at the layer's middle in the clean stack, in each functional's own bands, and a crystal's includes spin–orbit coupling. Its distance from this cell's last filled level is our DFT code's, with r²SCAN's for PBEsol. A measurement from the Fermi level is higher by that level's height over the edge. Against measurements, this study's HSE06 values (r²SCAN's at metals) were off on average by 0.32 eV (28.4%) in 55 shifts of atoms at interfaces or defects (with the right sign in 50 of the 51 of 0.3 eV or more), 0.33 eV (12.1%) in 16 shifts between layers (with the right sign in 16 of the 16 of 0.3 eV or more) and 0.42 eV (42% of a typical shift of 1 eV) in 38 lines counted from another element's or from a metal's Fermi level. Our marks are 25% with nine right signs in ten for each of the first two groups, and 0.5 eV for the third. By those, the first misses. Without GeO₂'s values, whose miss led us to change Ge's PAW file, the first group was 0.29 eV (26.6%) off, and the first misses. 49 more measured values have no calculated one. A measured peak's assignment to a bonding is itself often inferred, and some were measured on another shell, as Ga's and Ge's 3d. As a test of the frozen core, HSE06's shifts between gas molecules were set against all-electron ΔSCF in PySCF: Al 2p was, on average over 2 shifts, 0.15 eV (12%) off. Each value is one atom's, in one small model, and atoms of one bonding differ by a few tenths of an eV in a glass. The core is frozen but for the hole."], "members": [{"member": "a vacancy of O (built at O161), 0.8 Å into the amorphous Al₂O₃ from interface 1: Al200, 2.1 Å from the defect's centre, with bonds to five O", "HSE06": 1.22, "r²SCAN": 1.16, "PBEsol": 1.12}, {"member": "a vacancy of O (built at O234), 2.7 Å into the amorphous Al₂O₃ from interface 1: Al209, 1.7 Å from the defect's centre, with bonds to five O", "HSE06": 1.48, "r²SCAN": 1.46, "PBEsol": 1.38}, {"member": "a vacancy of O (built at O267), 3.0 Å into the amorphous Al₂O₃ from interface 1: Al189, 2.2 Å from the defect's centre, with bonds to four O", "r²SCAN": 1.08, "PBEsol": 1.05}, {"member": "a vacancy of O (built at O246), 3.6 Å into the amorphous Al₂O₃ from interface 1: Al255, 2.2 Å from the defect's centre, with bonds to four O", "note": "With the defect in charge +2, 6 bonds beyond the defect's own atoms have formed or broken, so the changes include a rearrangement of the stack."}, {"member": "a vacancy of O (built at O207), 4.8 Å into the amorphous Al₂O₃ from interface 1: Al218, 2.1 Å from the defect's centre, with bonds to three O", "note": "With the defect in charge +2, 9 bonds beyond the defect's own atoms have formed or broken, so the changes include a rearrangement of the stack. "}]}, {"quantity": "the change that the defect makes in an atom's Al 2p binding energy, in eV, with the defect in charge 0", "methods_and_checks": ["XPS binding energies by ΔSCF in VASP 6.6.1, with plane waves to 420 eV and PAW potentials, in the screened hybrid HSE06, the meta-GGA r²SCAN and the GGA PBEsol, each self-consistent. A binding energy is the total energy with one core electron taken from one atom, less the ground state's, with the atoms held. The valence electrons relax about the hole. The hole is spherical and has no spin, and the other core electrons are frozen, so there are no multiplets, spin–orbit splittings, satellites or widths. The structures were relaxed beforehand in our DFT code's HSE06. The runs have the one k-point (¼, ¼, ¼). The electron leaves the cell, and the hole's periodic images are removed by this study's own solution of Komsa and Pasquarello's model, with the layers' calculated optical permittivities. That leaves a lone hole at its nearest interface, with the thick layer on each side going on for ever, and with any layer of under 8.5 Å between them as it is. No layer has free carriers. The defect has the lowest form that a search found near its site, from starts that were built by rule or proposed by learned potentials. It's named as it was built, and its bonds show what it became. Only a few of the added and near atoms have a hole. Most near ones were picked for a bond to an added atom or for the largest change of their potential in our DFT code, so they aren't typical. Each charge has the spin that a search for lower electronic states found in our DFT code, and keeps it with the hole. Of the charges that stayed at the defect, those given are up to three that HSE06 has lowest as the Fermi level crosses the gap of Al₀.₂₅Ga₀.₇₅N, with the one at its top, and the neutral one of a bare O vacancy. None under −4 was tried, and those over +4 only for some impurities and added protons. The defect's own images are removed by that model too, with static permittivities, and its cell is lined up with the clean stack at the far atoms. Each binding energy is calculated as a difference from the same line in a gas, and put on an absolute scale by the measured Al 2p at 79.33 eV in Al(C₅H₇O₂)₃ (as given in Schaaf, Lawrence Berkeley Laboratory preprint LBL-4176, 1975, on an old scale that is probably about 0.2 eV low). A shift uses no measured value. The valence edge of Al₀.₂₅Ga₀.₇₅N is its bulk's, at the layer's middle in the clean stack, in each functional's own bands, and a crystal's includes spin–orbit coupling. Its distance from this cell's last filled level is our DFT code's, with r²SCAN's for PBEsol. A measurement from the Fermi level is higher by that level's height over the edge. Against measurements, this study's HSE06 values (r²SCAN's at metals) were off on average by 0.32 eV (28.4%) in 55 shifts of atoms at interfaces or defects (with the right sign in 50 of the 51 of 0.3 eV or more), 0.33 eV (12.1%) in 16 shifts between layers (with the right sign in 16 of the 16 of 0.3 eV or more) and 0.42 eV (42% of a typical shift of 1 eV) in 38 lines counted from another element's or from a metal's Fermi level. Our marks are 25% with nine right signs in ten for each of the first two groups, and 0.5 eV for the third. By those, the first misses. Without GeO₂'s values, whose miss led us to change Ge's PAW file, the first group was 0.29 eV (26.6%) off, and the first misses. 49 more measured values have no calculated one. A measured peak's assignment to a bonding is itself often inferred, and some were measured on another shell, as Ga's and Ge's 3d. As a test of the frozen core, HSE06's shifts between gas molecules were set against all-electron ΔSCF in PySCF: Al 2p was, on average over 2 shifts, 0.15 eV (12%) off. Each value is one atom's, in one small model, and atoms of one bonding differ by a few tenths of an eV in a glass. The core is frozen but for the hole."], "members": [{"member": "a vacancy of O (built at O161), 0.8 Å into the amorphous Al₂O₃ from interface 1: Al200, 2.1 Å from the defect's centre, with bonds to five O", "HSE06": 0.3, "r²SCAN": 0.26, "PBEsol": 0.26}, {"member": "a vacancy of O (built at O234), 2.7 Å into the amorphous Al₂O₃ from interface 1: Al209, 1.5 Å from the defect's centre, with bonds to four O and one Al", "note": "With the defect in charge 0, Al209 lies 2.3 Å from its own site in the clean stack.", "HSE06": -0.73, "r²SCAN": -0.77, "PBEsol": -0.64}, {"member": "a vacancy of O (built at O267), 3.0 Å into the amorphous Al₂O₃ from interface 1: Al189, 1.9 Å from the defect's centre, with bonds to five O", "HSE06": -0.7, "r²SCAN": -0.73}, {"member": "a vacancy of O (built at O246), 3.6 Å into the amorphous Al₂O₃ from interface 1: Al255, 1.6 Å from the defect's centre, with bonds to four O", "HSE06": -0.92, "r²SCAN": -0.96, "PBEsol": -0.78}, {"member": "a vacancy of O (built at O207), 4.8 Å into the amorphous Al₂O₃ from interface 1: Al218, 1.7 Å from the defect's centre, with bonds to three O and one Al", "note": "With the defect in charge 0, O217 lies 1.4 Å from its own site in the clean stack. ", "HSE06": -1.01, "r²SCAN": -1.05, "PBEsol": -0.91}]}, {"quantity": "the change that the defect makes in an atom's O 1s binding energy, in eV, with the defect in charge +2", "methods_and_checks": ["XPS binding energies by ΔSCF in VASP 6.6.1, with plane waves to 420 eV and PAW potentials, in the screened hybrid HSE06, the meta-GGA r²SCAN and the GGA PBEsol, each self-consistent. A binding energy is the total energy with one core electron taken from one atom, less the ground state's, with the atoms held. The valence electrons relax about the hole. The hole is spherical and has no spin, and the other core electrons are frozen, so there are no multiplets, spin–orbit splittings, satellites or widths. The structures were relaxed beforehand in our DFT code's HSE06. The runs have the one k-point (¼, ¼, ¼). The electron leaves the cell, and the hole's periodic images are removed by this study's own solution of Komsa and Pasquarello's model, with the layers' calculated optical permittivities. That leaves a lone hole at its nearest interface, with the thick layer on each side going on for ever, and with any layer of under 8.5 Å between them as it is. No layer has free carriers. The defect has the lowest form that a search found near its site, from starts that were built by rule or proposed by learned potentials. It's named as it was built, and its bonds show what it became. Only a few of the added and near atoms have a hole. Most near ones were picked for a bond to an added atom or for the largest change of their potential in our DFT code, so they aren't typical. Each charge has the spin that a search for lower electronic states found in our DFT code, and keeps it with the hole. Of the charges that stayed at the defect, those given are up to three that HSE06 has lowest as the Fermi level crosses the gap of Al₀.₂₅Ga₀.₇₅N, with the one at its top, and the neutral one of a bare O vacancy. None under −4 was tried, and those over +4 only for some impurities and added protons. The defect's own images are removed by that model too, with static permittivities, and its cell is lined up with the clean stack at the far atoms. Each binding energy is calculated as a difference from the same line in a gas, and put on an absolute scale by the measured O 1s at 539.9 eV in H₂O (as given in Huang, J. Chem. Theory Comput., 20, 7990, 2024). A shift uses no measured value. The valence edge of Al₀.₂₅Ga₀.₇₅N is its bulk's, at the layer's middle in the clean stack, in each functional's own bands, and a crystal's includes spin–orbit coupling. Its distance from this cell's last filled level is our DFT code's, with r²SCAN's for PBEsol. A measurement from the Fermi level is higher by that level's height over the edge. Against measurements, this study's HSE06 values (r²SCAN's at metals) were off on average by 0.32 eV (28.4%) in 55 shifts of atoms at interfaces or defects (with the right sign in 50 of the 51 of 0.3 eV or more), 0.33 eV (12.1%) in 16 shifts between layers (with the right sign in 16 of the 16 of 0.3 eV or more) and 0.42 eV (42% of a typical shift of 1 eV) in 38 lines counted from another element's or from a metal's Fermi level. Our marks are 25% with nine right signs in ten for each of the first two groups, and 0.5 eV for the third. By those, the first misses. Without GeO₂'s values, whose miss led us to change Ge's PAW file, the first group was 0.29 eV (26.6%) off, and the first misses. 49 more measured values have no calculated one. A measured peak's assignment to a bonding is itself often inferred, and some were measured on another shell, as Ga's and Ge's 3d. Of the shifts in the first two groups, O's 12 were 0.50 eV (32.1%) off. As a test of the frozen core, HSE06's shifts between gas molecules were set against all-electron ΔSCF in PySCF: O 1s was, on average over 15 shifts, 0.02 eV (1%) off. Each value is one atom's, in one small model, and atoms of one bonding differ by a few tenths of an eV in a glass. The core is frozen but for the hole."], "members": [{"member": "a vacancy of O (built at O161), 0.8 Å into the amorphous Al₂O₃ from interface 1: O232, 2.2 Å from the defect's centre, with bonds to four Al", "HSE06": 1.43}, {"member": "a vacancy of O (built at O234), 2.7 Å into the amorphous Al₂O₃ from interface 1: O217, 1.5 Å from the defect's centre, with bonds to three Al", "HSE06": 2.73, "r²SCAN": 2.67, "PBEsol": 2.54}, {"member": "a vacancy of O (built at O234), 2.7 Å into the amorphous Al₂O₃ from interface 1: O261, 1.9 Å from the defect's centre, with bonds to three Al", "HSE06": 1.85, "r²SCAN": 1.84, "PBEsol": 1.71}, {"member": "a vacancy of O (built at O267), 3.0 Å into the amorphous Al₂O₃ from interface 1: O164, 2.5 Å from the defect's centre, with bonds to two Al and one Ga", "HSE06": 1.58, "r²SCAN": 1.54, "PBEsol": 1.43}, {"member": "a vacancy of O (built at O246), 3.6 Å into the amorphous Al₂O₃ from interface 1: O185, 2.7 Å from the defect's centre, with bonds to three Al", "note": "With the defect in charge +2, 6 bonds beyond the defect's own atoms have formed or broken, so the changes include a rearrangement of the stack."}, {"member": "a vacancy of O (built at O246), 3.6 Å into the amorphous Al₂O₃ from interface 1: O261, 2.1 Å from the defect's centre, with bonds to three Al", "note": "With the defect in charge +2, 6 bonds beyond the defect's own atoms have formed or broken, so the changes include a rearrangement of the stack."}, {"member": "a vacancy of O (built at O246), 3.6 Å into the amorphous Al₂O₃ from interface 1: O284, 4.4 Å from the defect's centre, with bonds to three Al", "note": "With the defect in charge +2, 6 bonds beyond the defect's own atoms have formed or broken, so the changes include a rearrangement of the stack."}, {"member": "a vacancy of O (built at O207), 4.8 Å into the amorphous Al₂O₃ from interface 1: O181, 5.2 Å from the defect's centre, with bonds to three Al", "note": "With the defect in charge +2, 9 bonds beyond the defect's own atoms have formed or broken, so the changes include a rearrangement of the stack. "}, {"member": "a vacancy of O (built at O207), 4.8 Å into the amorphous Al₂O₃ from interface 1: O217, 2.9 Å from the defect's centre, with bonds to three Al", "note": "With the defect in charge +2, 9 bonds beyond the defect's own atoms have formed or broken, so the changes include a rearrangement of the stack. "}, {"member": "a vacancy of O (built at O207), 4.8 Å into the amorphous Al₂O₃ from interface 1: O274, 3.0 Å from the defect's centre, with bonds to three Al", "note": "With the defect in charge +2, 9 bonds beyond the defect's own atoms have formed or broken, so the changes include a rearrangement of the stack. "}]}, {"quantity": "the change that the defect makes in an atom's O 1s binding energy, in eV, with the defect in charge 0", "methods_and_checks": ["XPS binding energies by ΔSCF in VASP 6.6.1, with plane waves to 420 eV and PAW potentials, in the screened hybrid HSE06, the meta-GGA r²SCAN and the GGA PBEsol, each self-consistent. A binding energy is the total energy with one core electron taken from one atom, less the ground state's, with the atoms held. The valence electrons relax about the hole. The hole is spherical and has no spin, and the other core electrons are frozen, so there are no multiplets, spin–orbit splittings, satellites or widths. The structures were relaxed beforehand in our DFT code's HSE06. The runs have the one k-point (¼, ¼, ¼). The electron leaves the cell, and the hole's periodic images are removed by this study's own solution of Komsa and Pasquarello's model, with the layers' calculated optical permittivities. That leaves a lone hole at its nearest interface, with the thick layer on each side going on for ever, and with any layer of under 8.5 Å between them as it is. No layer has free carriers. The defect has the lowest form that a search found near its site, from starts that were built by rule or proposed by learned potentials. It's named as it was built, and its bonds show what it became. Only a few of the added and near atoms have a hole. Most near ones were picked for a bond to an added atom or for the largest change of their potential in our DFT code, so they aren't typical. Each charge has the spin that a search for lower electronic states found in our DFT code, and keeps it with the hole. Of the charges that stayed at the defect, those given are up to three that HSE06 has lowest as the Fermi level crosses the gap of Al₀.₂₅Ga₀.₇₅N, with the one at its top, and the neutral one of a bare O vacancy. None under −4 was tried, and those over +4 only for some impurities and added protons. The defect's own images are removed by that model too, with static permittivities, and its cell is lined up with the clean stack at the far atoms. Each binding energy is calculated as a difference from the same line in a gas, and put on an absolute scale by the measured O 1s at 539.9 eV in H₂O (as given in Huang, J. Chem. Theory Comput., 20, 7990, 2024). A shift uses no measured value. The valence edge of Al₀.₂₅Ga₀.₇₅N is its bulk's, at the layer's middle in the clean stack, in each functional's own bands, and a crystal's includes spin–orbit coupling. Its distance from this cell's last filled level is our DFT code's, with r²SCAN's for PBEsol. A measurement from the Fermi level is higher by that level's height over the edge. Against measurements, this study's HSE06 values (r²SCAN's at metals) were off on average by 0.32 eV (28.4%) in 55 shifts of atoms at interfaces or defects (with the right sign in 50 of the 51 of 0.3 eV or more), 0.33 eV (12.1%) in 16 shifts between layers (with the right sign in 16 of the 16 of 0.3 eV or more) and 0.42 eV (42% of a typical shift of 1 eV) in 38 lines counted from another element's or from a metal's Fermi level. Our marks are 25% with nine right signs in ten for each of the first two groups, and 0.5 eV for the third. By those, the first misses. Without GeO₂'s values, whose miss led us to change Ge's PAW file, the first group was 0.29 eV (26.6%) off, and the first misses. 49 more measured values have no calculated one. A measured peak's assignment to a bonding is itself often inferred, and some were measured on another shell, as Ga's and Ge's 3d. Of the shifts in the first two groups, O's 12 were 0.50 eV (32.1%) off. As a test of the frozen core, HSE06's shifts between gas molecules were set against all-electron ΔSCF in PySCF: O 1s was, on average over 15 shifts, 0.02 eV (1%) off. Each value is one atom's, in one small model, and atoms of one bonding differ by a few tenths of an eV in a glass. The core is frozen but for the hole."], "members": [{"member": "a vacancy of O (built at O161), 0.8 Å into the amorphous Al₂O₃ from interface 1: O232, 2.2 Å from the defect's centre, with bonds to four Al", "HSE06": 0.31, "r²SCAN": 0.32, "PBEsol": 0.28}, {"member": "a vacancy of O (built at O234), 2.7 Å into the amorphous Al₂O₃ from interface 1: O217, 1.9 Å from the defect's centre, with bonds to three Al", "note": "With the defect in charge 0, Al209 lies 2.3 Å from its own site in the clean stack.", "HSE06": 0.77, "r²SCAN": 0.75, "PBEsol": 0.75}, {"member": "a vacancy of O (built at O234), 2.7 Å into the amorphous Al₂O₃ from interface 1: O261, 2.3 Å from the defect's centre, with bonds to three Al", "note": "With the defect in charge 0, Al209 lies 2.3 Å from its own site in the clean stack.", "HSE06": 0.08, "r²SCAN": 0.1, "PBEsol": 0.07}, {"member": "a vacancy of O (built at O267), 3.0 Å into the amorphous Al₂O₃ from interface 1: O164, 2.5 Å from the defect's centre, with bonds to two Al and one Ga", "HSE06": -0.3, "r²SCAN": -0.28, "PBEsol": -0.23}, {"member": "a vacancy of O (built at O246), 3.6 Å into the amorphous Al₂O₃ from interface 1: O185, 2.8 Å from the defect's centre, with bonds to three Al", "HSE06": -0.4, "r²SCAN": -0.39, "PBEsol": -0.36}, {"member": "a vacancy of O (built at O246), 3.6 Å into the amorphous Al₂O₃ from interface 1: O261, 2.2 Å from the defect's centre, with bonds to three Al", "HSE06": 0.1, "r²SCAN": 0.1, "PBEsol": 0.1}, {"member": "a vacancy of O (built at O246), 3.6 Å into the amorphous Al₂O₃ from interface 1: O284, 5.0 Å from the defect's centre, with bonds to three Al", "HSE06": -0.03, "r²SCAN": -0.02, "PBEsol": -0.02}, {"member": "a vacancy of O (built at O207), 4.8 Å into the amorphous Al₂O₃ from interface 1: O181, 5.3 Å from the defect's centre, with bonds to three Al", "note": "With the defect in charge 0, O217 lies 1.4 Å from its own site in the clean stack. ", "HSE06": 0.17, "r²SCAN": 0.16, "PBEsol": 0.16}, {"member": "a vacancy of O (built at O207), 4.8 Å into the amorphous Al₂O₃ from interface 1: O217, 2.0 Å from the defect's centre, with bonds to three Al", "note": "With the defect in charge 0, O217 lies 1.4 Å from its own site in the clean stack. ", "HSE06": 0.68, "r²SCAN": 0.65, "PBEsol": 0.65}, {"member": "a vacancy of O (built at O207), 4.8 Å into the amorphous Al₂O₃ from interface 1: O274, 3.0 Å from the defect's centre, with bonds to three Al", "note": "With the defect in charge 0, O217 lies 1.4 Å from its own site in the clean stack. ", "HSE06": -0.35, "r²SCAN": -0.35, "PBEsol": -0.33}], "agreement": {"margin": 0.1, "all methods": {"on_each_member's_sign": {"agree": 7, "disagree": 0, "too_close_to_tell": 3}, "on_each_pair's_order": {"agree": 37, "disagree": 0, "too_close_to_tell": 8}}, "r²SCAN against HSE06": {"on_each_member's_sign": {"agree": 7, "disagree": 0, "too_close_to_tell": 3}, "on_each_pair's_order": {"agree": 38, "disagree": 0, "too_close_to_tell": 7}, "mean_difference": 0.001, "mean_absolute_difference_as_percent_of_the_mean_size": 4.1, "mean_absolute_difference_in_changes_between_members_as_percent_of_their_mean_size": 4.1}, "PBEsol against HSE06": {"on_each_member's_sign": {"agree": 7, "disagree": 0, "too_close_to_tell": 3}, "on_each_pair's_order": {"agree": 37, "disagree": 0, "too_close_to_tell": 8}, "mean_difference": 0.004, "mean_absolute_difference_as_percent_of_the_mean_size": 7.5, "mean_absolute_difference_in_changes_between_members_as_percent_of_their_mean_size": 7.8}}}, {"quantity": "the change that the defect makes in an atom's Al 2p binding energy, in eV, with the defect in charge +1", "methods_and_checks": ["XPS binding energies by ΔSCF in VASP 6.6.1, with plane waves to 420 eV and PAW potentials, in the screened hybrid HSE06, the meta-GGA r²SCAN and the GGA PBEsol, each self-consistent. A binding energy is the total energy with one core electron taken from one atom, less the ground state's, with the atoms held. The valence electrons relax about the hole. The hole is spherical and has no spin, and the other core electrons are frozen, so there are no multiplets, spin–orbit splittings, satellites or widths. The structures were relaxed beforehand in our DFT code's HSE06. The runs have the one k-point (¼, ¼, ¼). The electron leaves the cell, and the hole's periodic images are removed by this study's own solution of Komsa and Pasquarello's model, with the layers' calculated optical permittivities. That leaves a lone hole at its nearest interface, with the thick layer on each side going on for ever, and with any layer of under 8.5 Å between them as it is. No layer has free carriers. The defect has the lowest form that a search found near its site, from starts that were built by rule or proposed by learned potentials. It's named as it was built, and its bonds show what it became. Only a few of the added and near atoms have a hole. Most near ones were picked for a bond to an added atom or for the largest change of their potential in our DFT code, so they aren't typical. Each charge has the spin that a search for lower electronic states found in our DFT code, and keeps it with the hole. Of the charges that stayed at the defect, those given are up to three that HSE06 has lowest as the Fermi level crosses the gap of Al₀.₂₅Ga₀.₇₅N, with the one at its top, and the neutral one of a bare O vacancy. None under −4 was tried, and those over +4 only for some impurities and added protons. The defect's own images are removed by that model too, with static permittivities, and its cell is lined up with the clean stack at the far atoms. Each binding energy is calculated as a difference from the same line in a gas, and put on an absolute scale by the measured Al 2p at 79.33 eV in Al(C₅H₇O₂)₃ (as given in Schaaf, Lawrence Berkeley Laboratory preprint LBL-4176, 1975, on an old scale that is probably about 0.2 eV low). A shift uses no measured value. The valence edge of Al₀.₂₅Ga₀.₇₅N is its bulk's, at the layer's middle in the clean stack, in each functional's own bands, and a crystal's includes spin–orbit coupling. Its distance from this cell's last filled level is our DFT code's, with r²SCAN's for PBEsol. A measurement from the Fermi level is higher by that level's height over the edge. Against measurements, this study's HSE06 values (r²SCAN's at metals) were off on average by 0.32 eV (28.4%) in 55 shifts of atoms at interfaces or defects (with the right sign in 50 of the 51 of 0.3 eV or more), 0.33 eV (12.1%) in 16 shifts between layers (with the right sign in 16 of the 16 of 0.3 eV or more) and 0.42 eV (42% of a typical shift of 1 eV) in 38 lines counted from another element's or from a metal's Fermi level. Our marks are 25% with nine right signs in ten for each of the first two groups, and 0.5 eV for the third. By those, the first misses. Without GeO₂'s values, whose miss led us to change Ge's PAW file, the first group was 0.29 eV (26.6%) off, and the first misses. 49 more measured values have no calculated one. A measured peak's assignment to a bonding is itself often inferred, and some were measured on another shell, as Ga's and Ge's 3d. As a test of the frozen core, HSE06's shifts between gas molecules were set against all-electron ΔSCF in PySCF: Al 2p was, on average over 2 shifts, 0.15 eV (12%) off. Each value is one atom's, in one small model, and atoms of one bonding differ by a few tenths of an eV in a glass. The core is frozen but for the hole."], "members": [{"member": "a vacancy of O (built at O267), 3.0 Å into the amorphous Al₂O₃ from interface 1: Al189, 2.0 Å from the defect's centre, with bonds to four O", "HSE06": 0.13, "r²SCAN": 0.08, "PBEsol": 0.18}, {"member": "a vacancy of O (built at O207), 4.8 Å into the amorphous Al₂O₃ from interface 1: Al218, 1.9 Å from the defect's centre, with bonds to three O", "note": "With the defect in charge +1, O217 lies 1.3 Å from its own site in the clean stack. ", "HSE06": 0.14, "r²SCAN": 0.07}], "agreement": {"margin": 0.1, "all methods": {"on_each_member's_sign": {"agree": 0, "disagree": 0, "too_close_to_tell": 2}, "on_each_pair's_order": {"agree": 0, "disagree": 0, "too_close_to_tell": 1}}, "r²SCAN against HSE06": {"on_each_member's_sign": {"agree": 0, "disagree": 0, "too_close_to_tell": 2}, "on_each_pair's_order": {"agree": 0, "disagree": 0, "too_close_to_tell": 1}, "mean_difference": -0.06, "mean_absolute_difference_as_percent_of_the_mean_size": 44.4, "mean_absolute_difference_in_changes_between_members_as_percent_of_their_mean_size": null}}}, {"quantity": "the change that the defect makes in an atom's O 1s binding energy, in eV, with the defect in charge +1", "methods_and_checks": ["XPS binding energies by ΔSCF in VASP 6.6.1, with plane waves to 420 eV and PAW potentials, in the screened hybrid HSE06, the meta-GGA r²SCAN and the GGA PBEsol, each self-consistent. A binding energy is the total energy with one core electron taken from one atom, less the ground state's, with the atoms held. The valence electrons relax about the hole. The hole is spherical and has no spin, and the other core electrons are frozen, so there are no multiplets, spin–orbit splittings, satellites or widths. The structures were relaxed beforehand in our DFT code's HSE06. The runs have the one k-point (¼, ¼, ¼). The electron leaves the cell, and the hole's periodic images are removed by this study's own solution of Komsa and Pasquarello's model, with the layers' calculated optical permittivities. That leaves a lone hole at its nearest interface, with the thick layer on each side going on for ever, and with any layer of under 8.5 Å between them as it is. No layer has free carriers. The defect has the lowest form that a search found near its site, from starts that were built by rule or proposed by learned potentials. It's named as it was built, and its bonds show what it became. Only a few of the added and near atoms have a hole. Most near ones were picked for a bond to an added atom or for the largest change of their potential in our DFT code, so they aren't typical. Each charge has the spin that a search for lower electronic states found in our DFT code, and keeps it with the hole. Of the charges that stayed at the defect, those given are up to three that HSE06 has lowest as the Fermi level crosses the gap of Al₀.₂₅Ga₀.₇₅N, with the one at its top, and the neutral one of a bare O vacancy. None under −4 was tried, and those over +4 only for some impurities and added protons. The defect's own images are removed by that model too, with static permittivities, and its cell is lined up with the clean stack at the far atoms. Each binding energy is calculated as a difference from the same line in a gas, and put on an absolute scale by the measured O 1s at 539.9 eV in H₂O (as given in Huang, J. Chem. Theory Comput., 20, 7990, 2024). A shift uses no measured value. The valence edge of Al₀.₂₅Ga₀.₇₅N is its bulk's, at the layer's middle in the clean stack, in each functional's own bands, and a crystal's includes spin–orbit coupling. Its distance from this cell's last filled level is our DFT code's, with r²SCAN's for PBEsol. A measurement from the Fermi level is higher by that level's height over the edge. Against measurements, this study's HSE06 values (r²SCAN's at metals) were off on average by 0.32 eV (28.4%) in 55 shifts of atoms at interfaces or defects (with the right sign in 50 of the 51 of 0.3 eV or more), 0.33 eV (12.1%) in 16 shifts between layers (with the right sign in 16 of the 16 of 0.3 eV or more) and 0.42 eV (42% of a typical shift of 1 eV) in 38 lines counted from another element's or from a metal's Fermi level. Our marks are 25% with nine right signs in ten for each of the first two groups, and 0.5 eV for the third. By those, the first misses. Without GeO₂'s values, whose miss led us to change Ge's PAW file, the first group was 0.29 eV (26.6%) off, and the first misses. 49 more measured values have no calculated one. A measured peak's assignment to a bonding is itself often inferred, and some were measured on another shell, as Ga's and Ge's 3d. Of the shifts in the first two groups, O's 12 were 0.50 eV (32.1%) off. As a test of the frozen core, HSE06's shifts between gas molecules were set against all-electron ΔSCF in PySCF: O 1s was, on average over 15 shifts, 0.02 eV (1%) off. Each value is one atom's, in one small model, and atoms of one bonding differ by a few tenths of an eV in a glass. The core is frozen but for the hole."], "members": [{"member": "a vacancy of O (built at O267), 3.0 Å into the amorphous Al₂O₃ from interface 1: O164, 2.5 Å from the defect's centre, with bonds to two Al and one Ga", "HSE06": 0.49, "r²SCAN": 0.48, "PBEsol": 0.5}, {"member": "a vacancy of O (built at O207), 4.8 Å into the amorphous Al₂O₃ from interface 1: O181, 5.3 Å from the defect's centre, with bonds to three Al", "note": "With the defect in charge +1, O217 lies 1.3 Å from its own site in the clean stack. ", "HSE06": 0.6, "r²SCAN": 0.59, "PBEsol": 0.55}, {"member": "a vacancy of O (built at O207), 4.8 Å into the amorphous Al₂O₃ from interface 1: O217, 1.5 Å from the defect's centre, with bonds to two Al", "note": "With the defect in charge +1, O217 lies 1.3 Å from its own site in the clean stack. ", "HSE06": 0.72, "r²SCAN": 0.7, "PBEsol": 0.66}, {"member": "a vacancy of O (built at O207), 4.8 Å into the amorphous Al₂O₃ from interface 1: O274, 3.0 Å from the defect's centre, with bonds to three Al", "note": "With the defect in charge +1, O217 lies 1.3 Å from its own site in the clean stack. ", "HSE06": 0.24, "r²SCAN": 0.23, "PBEsol": 0.2}], "agreement": {"margin": 0.1, "all methods": {"on_each_member's_sign": {"agree": 4, "disagree": 0}, "on_each_pair's_order": {"agree": 5, "disagree": 0, "too_close_to_tell": 1}}, "r²SCAN against HSE06": {"on_each_member's_sign": {"agree": 4, "disagree": 0}, "on_each_pair's_order": {"agree": 6, "disagree": 0}, "mean_difference": -0.0125, "mean_absolute_difference_as_percent_of_the_mean_size": 2.4, "mean_absolute_difference_in_changes_between_members_as_percent_of_their_mean_size": 1.9}, "PBEsol against HSE06": {"on_each_member's_sign": {"agree": 4, "disagree": 0}, "on_each_pair's_order": {"agree": 5, "disagree": 0, "too_close_to_tell": 1}, "mean_difference": -0.035, "mean_absolute_difference_as_percent_of_the_mean_size": 7.8, "mean_absolute_difference_in_changes_between_members_as_percent_of_their_mean_size": 14.2}}}]}